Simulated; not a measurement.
{"formula": "NbS2Br2", "space_group": "P-1", "property": "Seebeck coefficient against doping and temperature", "of": {"carriers": "holes"}, "method": {"name": "Boltzmann equation at a constant relaxation time, on r²SCAN's bands with spin–orbit coupling and without rVV10", "program": "The DFT code and BoltzTraP2 26.3.1", "known_error": "In our only tests with gaps over 1 eV in r²SCAN, on three oxides and TiCoSb, whose gaps reach 2.2 eV, it fell short of all 14 measured coefficients, typically by a third."}, "notes": ["BoltzTraP2 interpolated the bands from 352 k-points that symmetry leaves distinct, and misses further points near the edges by about 1 meV.", "Each mass is that of one parabolic band with as many holes and the same conductivity or Seebeck coefficient.", "The values without an axis are for grains of all orientations side by side. In so low a symmetry the axes are the conductivity's principal ones, which are found anew at each doping and temperature.", "While one sign of carrier conducts, the coefficient depends on how the relaxation time changes with energy, and not on its length. The second set of values has scattering in proportion to the density of states, which in doped crystals missed measurements by more, nearly always falling short, and sometimes had the wrong sign.", "The highest power factor is sought among the dopings of 10¹⁷ to 10²¹ per cm³ that give the coefficient the carriers' own sign, and leave the Fermi level within 0.5 eV of the gap.", "Doping only moves the Fermi level in the static crystal's bands, which is crude at 10²¹ per cm³. Phonon drag and polarons are left out, and whether the crystal can be so doped or so heated isn't calculated.", "The remaining notes are on the crystal's structure and ground state.", "The gap in r²SCAN+rVV10 is typically 20 to 30% too narrow, by our tests."], "caution": "Some of these results are doubtful; see the notes after them.", "values": {"net_doping_per_cm3": [1e+18, 1e+19, 1e+20, 1e+21], "seebeck_coefficient_microvolt_per_K": {"300 K": [684, 486, 289, 102], "600 K": [738, 540, 341, 141], "900 K": [755, 558, 359, 155]}, "seebeck_coefficient_with_scattering_by_density_of_states_microvolt_per_K": {"300 K": [641, 443, 249, 72], "600 K": [710, 511, 313, 118], "900 K": [735, 540, 342, 140]}, "seebeck_coefficient_by_axis_microvolt_per_K": {"best conducting": {"300 K": [685, 487, 290, 103], "600 K": [739, 540, 342, 141], "900 K": [756, 558, 359, 154]}, "second": {"300 K": [695, 497, 300, 108], "600 K": [744, 546, 347, 146], "900 K": [761, 564, 365, 161]}, "third": {"300 K": [652, 454, 258, 75], "600 K": [716, 517, 319, 121], "900 K": [730, 544, 345, 142]}}, "conductivity_over_relaxation_time_1e18_per_ohm_m_s": {"300 K": [0.0096, 0.096, 0.95, 8.3], "600 K": [0.0073, 0.073, 0.72, 6.3], "900 K": [0.0055, 0.055, 0.55, 4.8]}, "conductivity_over_relaxation_time_by_axis_1e18_per_ohm_m_s": {"best conducting": {"300 K": [0.021, 0.21, 2.0, 18], "600 K": [0.016, 0.16, 1.6, 14], "900 K": [0.012, 0.12, 1.2, 10]}, "second": {"300 K": [0.0055, 0.055, 0.55, 5.2], "600 K": [0.0045, 0.045, 0.44, 4.0], "900 K": [0.0035, 0.035, 0.34, 3.1]}, "third": {"300 K": [0.0028, 0.028, 0.27, 1.8], "600 K": [0.0017, 0.017, 0.16, 1.3], "900 K": [0.0012, 0.012, 0.12, 0.94]}}, "undoped_seebeck_coefficient_microvolt_per_K": {"900 K": -434}, "undoped_seebeck_coefficient_with_scattering_by_density_of_states_microvolt_per_K": {"900 K": -728}, "undoped_seebeck_coefficient_by_axis_microvolt_per_K": {"best conducting": {"900 K": -846}, "second": {"900 K": -136}, "third": {"900 K": 282}}, "undoped_conductivity_over_relaxation_time_1e18_per_ohm_m_s": {"900 K": 0.00031}, "undoped_conductivity_over_relaxation_time_by_axis_1e18_per_ohm_m_s": {"best conducting": {"900 K": 0.00049}, "second": {"900 K": 0.00026}, "third": {"900 K": 0.00018}}, "undoped_carriers_of_each_sign_per_cm3": {"900 K": 1.6e+16}, "fermi_level_below_the_valence_band_top_eV": {"300 K": [-0.15, -0.09, -0.02, 0.06], "600 K": [-0.35, -0.23, -0.11, 0.03], "900 K": [-0.56, -0.38, -0.2, -0.01]}, "conductivity_mass_in_electron_masses": {"300 K": [2.9, 2.9, 3.0, 3.4], "600 K": [3.9, 3.9, 3.9, 4.5], "900 K": [5.1, 5.1, 5.2, 5.9]}, "seebeck_mass_in_electron_masses": {"300 K": [4.4, 4.4, 4.3, 3.7], "600 K": [3.3, 3.3, 3.3, 2.8], "900 K": [2.6, 2.6, 2.5, 2.1]}, "highest_power_factor_over_relaxation_time_1e10_W_per_m_K2_s": {"300 K": 11, "600 K": 14, "900 K": 12}, "doping_at_that_power_factor_per_cm3": {"300 K": 4e+20, "600 K": 6e+20, "900 K": 6e+20}, "seebeck_coefficient_at_that_power_factor_microvolt_per_K": {"300 K": 171, "600 K": 191, "900 K": 197}, "gap_of_these_bands_eV": 1.7}, "structure": {"cell": {"a": 6.562, "b": 6.569, "c": 7.264, "alpha": 89.91, "beta": 67.38, "gamma": 60.47}, "sites": [["Nb", "2i", 0.1269, 0.1244, 0.4991], ["S", "2i", 0.1466, 0.9406, 0.1879], ["S", "2i", 0.2009, 0.7604, 0.6344], ["Br", "2i", 0.2446, 0.4179, 0.2647], ["Br", "2i", 0.348, 0.1792, 0.7353]], "relaxed_in": "r²SCAN+rVV10", "starting_structure": "a calculated one from the Materials Project"}, "ground_state": {"method": "r²SCAN+rVV10", "program": "dft", "energy_above_hull_meV_per_atom": 0, "magnetic_order": "none"}, "notes_on_the_results": {"notes": ["The bands have a gap of 1.70 eV, against a gap of 1.70 eV without spin–orbit coupling.", "Within 0.3 eV of their top, the valence bands have maxima at the zone-boundary point k = (0.5, 0.5, 0.5) (one valley). Here k is in the reciprocal axes of the conventional cell. Valleys with a barrier of under 15 meV between them count as one.", "The undoped values hang on the gap, and the coefficient above all on the assumption that electrons and holes have the same relaxation time. At 900 K they hold only for a perfect crystal, since a real one's defects can outnumber so few carriers. At 900 K the coefficient can be tens of μV/K off, since the sums count no state over 18 kT from the Fermi level. At 300 and 600 K the gap is too wide for the sums to give them."]}, "run_times": {"this_property": ["r²SCAN single point (10 atoms, 48 k-points): 8 s on 4 vCPUs (AMD EPYC).", "r²SCAN single point (10 atoms, 180 k-points): 9 s on 16 vCPUs (AMD EPYC).", "r²SCAN single point with band energies (10 atoms, 48 k-points, bands at 190 k-points): 9 s on 16 vCPUs (AMD EPYC).", "r²SCAN single point with band energies, 2 runs (10 atoms, 48 k-points): 11 s (bands at 30 k-points) and 15 s (bands at 60 k-points) on 4 vCPUs (AMD EPYC).", "r²SCAN+SOC single point with band energies, 2 runs (10 atoms, 48 k-points): 19 s (bands at 92 k-points) and 32 s (bands at 296 k-points) on 16 vCPUs (AMD EPYC).", "BoltzTraP2, band interpolation and Boltzmann transport (10 atoms, 9 bands, 352 irreducible k-points): 4 s on 4 vCPUs (AMD EPYC).", "BoltzTraP2, band interpolation and search for valleys (10 atoms, 9 bands, 352 irreducible k-points): 2 s on 4 vCPUs (AMD EPYC).", "Together these used 21 vCPU-minutes."]}}